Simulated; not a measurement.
{"material": "amorphous Hf₀.₆Ti₀.₄O₂ on monolayer MoSe₂", "family": "amorphous insulators on monolayer channels", "design": {"channel": "MoSe2", "host": "Hf", "guest": "Ti", "share": 0.4, "nitrogen": 0}, "what": "one periodic stack of amorphous Hf₀.₆Ti₀.₄O₂ and monolayer MoSe₂, with two interfaces", "formula": "Hf24Mo12Ti16H8O84Se24", "method": "A stack is periodic, with one perfect trigonal prismatic sheet of 12 formula units between the two faces of a film of the insulator. The film was melted and quenched alone by the learned potential PET-MAD, with every mass set to 25 u, and four hydrogens on each face, which extra anions balance (two H₂O in an oxide). Restraints kept it within 21 Å, the anions apart, and each hydrogen on an anion near its face. That potential, with D3's dispersion, laid the sheet on the film and set the stack's height. Then r²SCAN+rVV10 relaxed its atoms for up to about eight steps at Γ, and r²SCAN at one other k-point lined up the sheet and the film's middle by the potentials at their atoms. The insulator's edges are medians over 6 cells of the glass alone, which PET-MAD quenched and r²SCAN relaxed. They are from PBE0 with 1/ε∞ of exact exchange, in one snapshot of PET-MAD's zero-point and 300 K vibrations. The sheet is cut from the 2H crystal, as r²SCAN+rVV10 relaxes that. Its edges are the free sheet's in HSE06, each moved as spin–orbit coupling moves r²SCAN's. The code is our DFT code, but for the crystal, the spin–orbit shifts and the glass's ε∞, which are VASP's.", "check_against_measurements": {"summary": "This method failed its check, against 20 barriers for holes by photoemission on MoS₂ and WS₂ of one or more layers. A change of insulator was 1.31 eV off (root mean square), where 0.5 was allowed and predicting no change gives 1.28. The values were 1.0 eV off, and the worst, one each of TiO₂ and ZnO, 2.5 eV. Three changes of channel on silica were 0.95 eV off, against 0.57. Six conduction edges by internal photoemission were from 0.4 eV too low to 1.4 eV too high. These figures are from before hydrogen was tethered to the anions in the melt. The channel's gap, which the barrier for electrons subtracts, is unchecked, as are the density, the permittivity and the bonds.", "properties": {}}, "caveats": ["The barriers rest on the dipoles of the film's faces, which the potential and the assumed amount of hydrogen set, and the standard errors leave that out. The potential feels no long-range field, and nothing keeps a film unpolarised. So a stack's barriers are for the film's middle, between faces whose own can differ by 2 eV. An insulator that is grown on a sheet may meet it quite differently, and its screening of the sheet's gap isn't included.", "A stack has a gap if r²SCAN gives it over 0.3 eV at its one k-point. The others are averaged in, and the mean is unsound if they are the majority.", "By our own rule, a cell is partly crystallised if its cations' strongest Bragg peak is over half a perfect crystal's. Glassy ones have 0.15 to 0.4 of it, and some lie between.", "The hybrid's gaps of these glasses can miss those of real films by about 2 eV either way. Silica's is 9.9 eV against a measured 8.9 (Afanas'ev and Stesmans, 2000).", "The quick quench leaves defects in some films, such as molecules of water, or silicon with under four anions."], "this_stack": {"electron_barrier_ev": 0.814, "hole_barrier_ev": 2.719, "r2scan_gap_at_one_k_point_ev": 1.571}, "mean_of_all_stacks": {"electron_barrier_ev": 0.868, "hole_barrier_ev": 2.665, "percent_with_a_gap": 100.0}, "partly_crystallised": false, "strongest_bragg_peak_of_the_cations": 0.234, "closest_pair_across_without_hydrogen": {"atoms": "Se–O", "angstrom": 3.1}, "hydrogens_on_no_anion": 0, "oxygens_with_two_or_more_hydrogens": 1, "quench_ps": 14.7, "structure_from_learned_potential": {"lattice_angstrom": [[11.46, 0.0, 0.0], [-5.73, 9.924, 0.0], [0.0, 0.0, 24.852]], "sites_fractional": [["Mo", 0.1505, 0.6444, 0.0488], ["Se", 0.8204, 0.3113, 0.9836], ["Se", 0.8181, 0.3121, 0.1156], ["Mo", 0.3178, 0.9786, 0.0487], ["Se", 0.9837, 0.6437, 0.9816], ["Se", 0.9834, 0.6456, 0.1147], ["Mo", 0.1515, 0.1464, 0.048], ["Se", 0.817, 0.8128, 0.9813], ["Se", 0.8185, 0.8131, 0.1147], ["Mo", 0.3187, 0.4796, 0.0485], ["Se", 0.9848, 0.1467, 0.9818], ["Se", 0.9853, 0.1449, 0.1152], ["Mo", 0.4855, 0.8123, 0.0484], ["Se", 0.1516, 0.4787, 0.9821], ["Se", 0.1528, 0.48, 0.1157], ["Mo", 0.4838, 0.3117, 0.049], ["Se", 0.1515, 0.9788, 0.9815], ["Se", 0.1491, 0.978, 0.1134], ["Mo", 0.6511, 0.647, 0.0486], ["Se", 0.319, 0.3132, 0.9817], ["Se", 0.3172, 0.312, 0.1151], ["Mo", 0.8179, 0.9794, 0.0483], ["Se", 0.4851, 0.6459, 0.9815], ["Se", 0.4848, 0.6462, 0.1152], ["Mo", 0.6511, 0.1448, 0.0491], ["Se", 0.317, 0.8108, 0.9829], ["Se", 0.3182, 0.8121, 0.1148], ["Mo", 0.8179, 0.4785, 0.0489], ["Se", 0.4845, 0.145, 0.9824], ["Se", 0.4839, 0.145, 0.1155], ["Mo", 0.9831, 0.8111, 0.0476], ["Se", 0.6507, 0.4799, 0.9832], ["Se", 0.6509, 0.4795, 0.1152], ["Mo", 0.9867, 0.3127, 0.0495], ["Se", 0.6511, 0.9794, 0.9818], ["Se", 0.6515, 0.9788, 0.1152], ["O", 0.4249, 0.7137, 0.4407], ["O", 0.8697, 0.6384, 0.4054], ["O", 0.9452, 0.5315, 0.501], ["O", 0.2594, 0.0453, 0.7007], ["Ti", 0.3766, 0.0981, 0.6383], ["Hf", 0.8772, 0.9691, 0.4078], ["O", 0.4708, 0.6176, 0.5901], ["O", 0.5845, 0.8171, 0.5193], ["Hf", 0.7204, 0.4629, 0.704], ["O", 0.689, 0.798, 0.4317], ["Hf", 0.209, 0.7491, 0.579], ["O", 0.1554, 0.443, 0.4293], ["Hf", 0.5115, 0.5823, 0.7957], ["Ti", 0.3023, 0.7379, 0.8199], ["Ti", 0.2269, 0.9469, 0.2585], ["O", 0.016, 0.8845, 0.4161], ["Ti", 0.9809, 0.0937, 0.7918], ["O", 0.8172, 0.1213, 0.7962], ["Hf", 0.0622, 0.0031, 0.6911], ["O", 0.6653, 0.0747, 0.4862], ["O", 0.6747, 0.3057, 0.7627], ["O", 0.6592, 0.5255, 0.7702], ["Ti", 0.5831, 0.5316, 0.5847], ["O", 0.1522, 0.6489, 0.8637], ["O", 0.1516, 0.8259, 0.4974], ["Ti", 0.795, 0.5004, 0.3541], ["O", 0.2726, 0.957, 0.5867], ["O", 0.4112, 0.8003, 0.605], ["O", 0.7427, 0.3392, 0.6515], ["O", 0.7539, 0.542, 0.5704], ["Hf", 0.8789, 0.4686, 0.5838], ["O", 0.8975, 0.5785, 0.6576], ["O", 0.9716, 0.9324, 0.6168], ["Hf", 0.147, 0.2798, 0.4625], ["O", 0.8185, 0.2715, 0.5705], ["O", 0.7454, 0.0359, 0.3958], ["O", 0.873, 0.3982, 0.3892], ["Ti", 0.5914, 0.8887, 0.4461], ["O", 0.2088, 0.7748, 0.664], ["O", 0.6231, 0.4458, 0.3693], ["O", 0.0974, 0.2926, 0.802], ["Hf", 0.5827, 0.3615, 0.8221], ["O", 0.1545, 0.1972, 0.7218], ["O", 0.5944, 0.1805, 0.3649], ["Ti", 0.5107, 0.1054, 0.5081], ["O", 0.3816, 0.4229, 0.7481], ["O", 0.922, 0.2657, 0.4645], ["O", 0.6765, 0.774, 0.7803], ["O", 0.251, 0.6566, 0.5172], ["O", 0.1393, 0.7997, 0.2152], ["O", 0.1526, 0.6958, 0.7679], ["O", 0.6604, 0.5714, 0.6576], ["O", 0.9223, 0.6924, 0.831], ["O", 0.8854, 0.0008, 0.7272], ["Hf", 0.8407, 0.2892, 0.7581], ["Hf", 0.6835, 0.9512, 0.7478], ["Ti", 0.7255, 0.7639, 0.5041], ["O", 0.5855, 0.5884, 0.5053], ["O", 0.5949, 0.8421, 0.6757], ["O", 0.3806, 0.9602, 0.2887], ["Ti", 0.0086, 0.6009, 0.8176], ["Ti", 0.4213, 0.0201, 0.3565], ["Hf", 0.74, 0.2048, 0.4203], ["O", 0.7313, 0.1258, 0.7041], ["Hf", 0.2049, 0.0573, 0.422], ["O", 0.4798, 0.9244, 0.3999], ["O", 0.4041, 0.2148, 0.7981], ["O", 0.7228, 0.7642, 0.5844], ["Hf", 0.8586, 0.7248, 0.6265], ["Hf", 0.4921, 0.2901, 0.4135], ["O", 0.2599, 0.9157, 0.3967], ["O", 0.8953, 0.9611, 0.838], ["O", 0.0253, 0.7497, 0.5851], ["O", 0.0755, 0.5505, 0.609], ["O", 0.9238, 0.4005, 0.8329], ["O", 0.7236, 0.3517, 0.2906], ["O", 0.0158, 0.387, 0.7137], ["O", 0.8543, 0.9801, 0.4919], ["O", 0.0621, 0.9768, 0.7748], ["O", 0.1062, 0.9117, 0.3097], ["O", 0.3192, 0.2899, 0.4308], ["Ti", 0.9526, 0.79, 0.3469], ["O", 0.5264, 0.1587, 0.5793], ["Hf", 0.1061, 0.9535, 0.557], ["O", 0.2739, 0.6049, 0.7072], ["O", 0.4785, 0.869, 0.7616], ["O", 0.6877, 0.332, 0.8784], ["O", 0.4186, 0.9227, 0.5042], ["Hf", 0.2029, 0.4025, 0.7211], ["Ti", 0.3412, 0.2254, 0.7342], ["O", 0.2761, 0.106, 0.2238], ["Hf", 0.0707, 0.5891, 0.6935], ["Hf", 0.6673, 0.1459, 0.6305], ["O", 0.5206, 0.481, 0.856], ["O", 0.4682, 0.2688, 0.6825], ["Ti", 0.5858, 0.816, 0.601], ["Hf", 0.8557, 0.1342, 0.532], ["O", 0.8831, 0.6304, 0.3048], ["Ti", 0.9794, 0.7012, 0.4685], ["O", 0.2911, 0.4166, 0.5149], ["O", 0.2075, 0.1228, 0.6124], ["O", 0.387, 0.8941, 0.8579], ["O", 0.1019, 0.6483, 0.4213], ["Hf", 0.2949, 0.794, 0.4477], ["Ti", 0.0171, 0.47, 0.4408], ["Hf", 0.4038, 0.6149, 0.5118], ["O", 0.8942, 0.7738, 0.5068], ["O", 0.6326, 0.2735, 0.4641], ["O", 0.3591, 0.1494, 0.3611], ["Hf", 0.877, 0.8089, 0.7861], ["O", 0.4472, 0.3654, 0.5827], ["O", 0.8502, 0.8616, 0.3397], ["O", 0.9058, 0.5161, 0.7488], ["O", 0.3764, 0.6305, 0.8219], ["O", 0.9168, 0.7916, 0.7056], ["O", 0.0577, 0.2273, 0.543], ["O", 0.7138, 0.0145, 0.5919], ["O", 0.3866, 0.1189, 0.4664], ["Hf", 0.2453, 0.302, 0.5838], ["O", 0.1536, 0.0885, 0.4976], ["Hf", 0.3923, 0.8082, 0.6881], ["O", 0.0641, 0.1322, 0.404], ["O", 0.4717, 0.0212, 0.6657], ["O", 0.2204, 0.3854, 0.6445], ["H", 0.7802, 0.3389, 0.2657], ["H", 0.0548, 0.7264, 0.2281], ["H", 0.6651, 0.2662, 0.3107], ["H", 0.3221, 0.1895, 0.2434], ["H", 0.0764, 0.3364, 0.8306], ["H", 0.85, 0.3673, 0.8594], ["H", 0.6908, 0.3642, 0.9145], ["H", 0.3413, 0.9022, 0.889]]}, "structure_after_r2scan": {"lattice_angstrom": [[11.46, 0.0, 0.0], [-5.73, 9.924, 0.0], [0.0, 0.0, 24.852]], "sites_fractional": [["Mo", 0.0993, 0.5774, 0.0477], ["Se", 0.7678, 0.2426, 0.9823], ["Se", 0.7669, 0.2439, 0.1152], ["Mo", 0.2659, 0.9107, 0.0478], ["Se", 0.9321, 0.5758, 0.9804], ["Se", 0.9333, 0.5784, 0.1146], ["Mo", 0.0993, 0.0773, 0.0472], ["Se", 0.7654, 0.7439, 0.9802], ["Se", 0.7672, 0.7451, 0.1143], ["Mo", 0.2671, 0.4121, 0.0473], ["Se", 0.9333, 0.0783, 0.9805], ["Se", 0.9336, 0.0766, 0.1147], ["Mo", 0.4334, 0.7442, 0.0476], ["Se", 0.0996, 0.4108, 0.9807], ["Se", 0.101, 0.4119, 0.1147], ["Mo", 0.4317, 0.2432, 0.0485], ["Se", 0.0996, 0.9105, 0.9801], ["Se", 0.0977, 0.9099, 0.1135], ["Mo", 0.5994, 0.5791, 0.048], ["Se", 0.2666, 0.2445, 0.9806], ["Se", 0.2648, 0.2448, 0.1141], ["Mo", 0.7669, 0.9112, 0.0474], ["Se", 0.4335, 0.5786, 0.9803], ["Se", 0.4327, 0.578, 0.1148], ["Mo", 0.5998, 0.0767, 0.0482], ["Se", 0.2661, 0.7438, 0.9814], ["Se", 0.2669, 0.7441, 0.1144], ["Mo", 0.7666, 0.4107, 0.0483], ["Se", 0.4337, 0.0781, 0.9813], ["Se", 0.433, 0.0764, 0.1148], ["Mo", 0.9322, 0.7434, 0.0469], ["Se", 0.5974, 0.4112, 0.983], ["Se", 0.5992, 0.4114, 0.115], ["Mo", 0.9345, 0.2441, 0.0484], ["Se", 0.5998, 0.911, 0.9805], ["Se", 0.6001, 0.9101, 0.1146], ["O", 0.4404, 0.7334, 0.4423], ["O", 0.883, 0.6576, 0.4066], ["O", 0.9604, 0.5534, 0.5017], ["O", 0.2731, 0.063, 0.7013], ["Ti", 0.3886, 0.1144, 0.6389], ["Hf", 0.8898, 0.9896, 0.408], ["O", 0.4867, 0.6396, 0.5915], ["O", 0.6, 0.84, 0.5206], ["Hf", 0.7402, 0.4867, 0.7045], ["O", 0.7033, 0.8199, 0.433], ["Hf", 0.2225, 0.7672, 0.5797], ["O", 0.1697, 0.4645, 0.4292], ["Hf", 0.526, 0.6011, 0.7948], ["Ti", 0.3179, 0.7564, 0.821], ["Ti", 0.2262, 0.9379, 0.2577], ["O", 0.0278, 0.9031, 0.417], ["Ti", 0.9878, 0.1084, 0.7959], ["O", 0.8266, 0.1392, 0.7976], ["Hf", 0.076, 0.0226, 0.694], ["O", 0.6809, 0.0967, 0.4859], ["O", 0.6932, 0.3294, 0.7622], ["O", 0.6804, 0.5511, 0.7708], ["Ti", 0.599, 0.5536, 0.5861], ["O", 0.168, 0.666, 0.8636], ["O", 0.1672, 0.8461, 0.4977], ["Ti", 0.8082, 0.5201, 0.3548], ["O", 0.2898, 0.9751, 0.5861], ["O", 0.4249, 0.8186, 0.6049], ["O", 0.7619, 0.3616, 0.6523], ["O", 0.77, 0.5649, 0.5709], ["Hf", 0.8935, 0.4904, 0.5844], ["O", 0.9147, 0.602, 0.6577], ["O", 0.9909, 0.9547, 0.6183], ["Hf", 0.1619, 0.3019, 0.4621], ["O", 0.832, 0.2931, 0.5702], ["O", 0.7607, 0.0586, 0.3964], ["O", 0.8874, 0.4196, 0.3896], ["Ti", 0.6038, 0.9109, 0.4471], ["O", 0.2233, 0.7947, 0.6645], ["O", 0.637, 0.4653, 0.3706], ["O", 0.11, 0.3077, 0.8019], ["Hf", 0.6028, 0.3857, 0.8225], ["O", 0.1751, 0.2189, 0.7195], ["O", 0.6056, 0.1986, 0.3663], ["Ti", 0.5272, 0.1284, 0.5082], ["O", 0.3987, 0.4433, 0.7465], ["O", 0.9359, 0.2882, 0.465], ["O", 0.6892, 0.7937, 0.7797], ["O", 0.2651, 0.6769, 0.5174], ["O", 0.1366, 0.7766, 0.2235], ["O", 0.1697, 0.7164, 0.7685], ["O", 0.6761, 0.5928, 0.6583], ["O", 0.9398, 0.7127, 0.8312], ["O", 0.9001, 0.0228, 0.7292], ["Hf", 0.8561, 0.3081, 0.7579], ["Hf", 0.6957, 0.9709, 0.7489], ["Ti", 0.7417, 0.7874, 0.505], ["O", 0.6006, 0.6123, 0.5065], ["O", 0.6107, 0.8648, 0.6762], ["O", 0.3868, 0.9729, 0.289], ["Ti", 0.0251, 0.6202, 0.8178], ["Ti", 0.4313, 0.0366, 0.356], ["Hf", 0.7546, 0.2267, 0.4201], ["O", 0.747, 0.1458, 0.704], ["Hf", 0.2174, 0.0774, 0.4218], ["O", 0.4926, 0.9401, 0.3985], ["O", 0.4248, 0.2385, 0.7974], ["O", 0.7382, 0.787, 0.5855], ["Hf", 0.8751, 0.7476, 0.6271], ["Hf", 0.505, 0.3076, 0.4135], ["O", 0.2739, 0.9354, 0.3981], ["O", 0.8996, 0.973, 0.8401], ["O", 0.0407, 0.7707, 0.5851], ["O", 0.0898, 0.57, 0.6094], ["O", 0.9432, 0.4201, 0.8319], ["O", 0.741, 0.3722, 0.2914], ["O", 0.0316, 0.4061, 0.714], ["O", 0.8683, 0.0021, 0.4922], ["O", 0.0722, 0.9964, 0.777], ["O", 0.1197, 0.9268, 0.3119], ["O", 0.3318, 0.3081, 0.4307], ["Ti", 0.9637, 0.8089, 0.3477], ["O", 0.541, 0.179, 0.5797], ["Hf", 0.124, 0.9753, 0.5575], ["O", 0.2885, 0.6234, 0.7061], ["O", 0.4913, 0.8885, 0.7617], ["O", 0.7117, 0.3588, 0.8769], ["O", 0.439, 0.9442, 0.5019], ["Hf", 0.2179, 0.4208, 0.7201], ["Ti", 0.3593, 0.247, 0.7339], ["O", 0.258, 0.078, 0.2141], ["Hf", 0.0872, 0.6086, 0.6939], ["Hf", 0.6824, 0.1676, 0.631], ["O", 0.5351, 0.5008, 0.8548], ["O", 0.4828, 0.2865, 0.6813], ["Ti", 0.6013, 0.8384, 0.6016], ["Hf", 0.8707, 0.1569, 0.5323], ["O", 0.8942, 0.6502, 0.3056], ["Ti", 0.9945, 0.7231, 0.4693], ["O", 0.3064, 0.4379, 0.5144], ["O", 0.2285, 0.1447, 0.6108], ["O", 0.4074, 0.9076, 0.8619], ["O", 0.1149, 0.6692, 0.4217], ["Hf", 0.3095, 0.813, 0.448], ["Ti", 0.0315, 0.4912, 0.4413], ["Hf", 0.4197, 0.636, 0.5133], ["O", 0.9094, 0.7961, 0.5082], ["O", 0.6482, 0.2944, 0.4648], ["O", 0.3713, 0.1667, 0.3617], ["Hf", 0.8876, 0.8247, 0.7874], ["O", 0.4632, 0.3885, 0.582], ["O", 0.8626, 0.8821, 0.3403], ["O", 0.9236, 0.5378, 0.7487], ["O", 0.3874, 0.6456, 0.8191], ["O", 0.9299, 0.8108, 0.707], ["O", 0.0727, 0.2473, 0.5427], ["O", 0.7297, 0.0376, 0.5924], ["O", 0.401, 0.14, 0.4672], ["Hf", 0.2606, 0.3216, 0.583], ["O", 0.1682, 0.1069, 0.4977], ["Hf", 0.4066, 0.8276, 0.6882], ["O", 0.0771, 0.1519, 0.4044], ["O", 0.4874, 0.0402, 0.6658], ["O", 0.233, 0.4044, 0.6432], ["H", 0.7916, 0.3595, 0.2634], ["H", 0.048, 0.7087, 0.2359], ["H", 0.6793, 0.2852, 0.3091], ["H", 0.3122, 0.1723, 0.2226], ["H", 0.096, 0.357, 0.8306], ["H", 0.8737, 0.388, 0.8603], ["H", 0.7006, 0.365, 0.9151], ["H", 0.361, 0.9184, 0.8923]]}, "definitions": "The barrier for holes is the channel's valence edge less the insulator's, and that for electrons is the insulator's conduction edge less the channel's. By our own rule, the glass's valence edge passes over one filled level for every 20 anions, which in oxides usually puts it 0.2 to 0.7 eV under the highest, and with nitrogen can put it further. Its conduction edge passes over up to as many empty levels that are spread over fewer than ten atoms.", "run_times": ["r²SCAN and HSE06 on the channel in our DFT code, 2 runs (3 to 12 atoms): 10 to 58 s each on 16 vCPUs (AMD EPYC).", "melt, quench and vibrations of the glass with PET-MAD, 6 runs (105 atoms): 1,919 to 3,175 s each on 4 vCPUs (AMD EPYC).", "r²SCAN relaxation of the glass in our DFT code, 6 runs (105 atoms): 136 to 359 s each on 16 vCPUs (AMD EPYC).", "levels of the glass in our DFT code, once with HSE06 and twice with dielectric-dependent PBE0, 6 runs (105 atoms): 445 to 846 s each on 16 vCPUs (AMD EPYC, Intel Xeon).", "melt and quench of the film with PET-MAD, 16 runs (132 atoms): 1,866 to 3,560 s each on 4 vCPUs (AMD EPYC).", "relaxation of the sheet on the film with PET-MAD and D3, 16 runs (168 atoms): 516 to 724 s each on 4 vCPUs (AMD EPYC).", "r²SCAN+rVV10 relaxation of the stack in our DFT code, 16 runs (168 atoms): 108 to 250 s each on 16 vCPUs (AMD EPYC, Intel Xeon)."]}